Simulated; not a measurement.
{"formula": "Tl3Sc2PuTe6", "space_group": "C2/m", "property": "relaxed structure and formation energy", "method": {"name": "r²SCAN+rVV10", "program": "dft", "known_error": "On compounds of Pa to Cm in our tests, with or without rVV10, it missed over 50 measured formation enthalpies by 0.07 to 0.08 eV per atom and 147 volumes by 2.2% on average."}, "notes": ["A learned potential took the relaxation's first steps, and DFT finished it. No distortion of lower symmetry was looked for, except any that an order of spins or orbitals brings, so the crystal may be unstable against one.", "The values with spin–orbit coupling rest on a further run, with no atom moved and the spins started along c. All the others leave it out. With Pa to Cm we haven't tested the coupling's effect on the formation energy against measurement, and it can differ much between functionals and between programs.", "The hull is built from a list of measured and predicted phases of these elements, in the same method. Most of those were relaxed by a learned potential and then loosely by DFT, which in a few left the potential's cell as it was.", "In our tests the cohesive energies of 22 transition metals missed by 0.4 eV per atom on average, and a compound carries its elements' errors in proportion.", "In our tests the cohesive energies of Th to Cm missed by up to 1 eV per atom.", "Without spin–orbit coupling, which lowers free atoms of Tl, Pb, Bi and Po, the cohesive energy is too high.", "The density takes Pu's mass number as 244.", "A label such as Tl1 counts that element's sites, in the structure's order.", "Our list of phases has no other structure of this formula, so none was compared.", "A partly filled 5f shell has several states in r²SCAN, and a calculation can end in one that is up to 0.1 eV per atom above the lowest, with another gap and another ranking of the magnetic orders.", "The moments on plutonium are the spins alone, without the orbital moment, which opposes the spin and is usually as large or larger. The real moments on plutonium, and their order, may be quite different, or they may vanish. With five 5f electrons plutonium's real moment is about 1 μB at most, and with six it is zero, so a larger spin here doesn't mean a larger real moment.", "Plutonium has no stable isotope, so this crystal is radioactive.", "Its gap is called direct or indirect in the zone of the magnetic cell, which is twice as large as the crystal's primitive cell and folds its bands.", "r²SCAN+rVV10 can choose the wrong magnetic order, or give one to a crystal that really has none."], "caution": "Some of these results are doubtful; see the notes after them.", "values": {"formation_energy_eV_per_atom": -1.063, "energy_above_hull_meV_per_atom": 4, "cohesive_energy_eV_per_atom": 3.91, "band_gap_eV": 0.38, "gap_is_direct": false, "least_direct_gap_eV": 0.48, "density_g_per_cm3": 7.28, "volume_Å3_per_atom": 32.55, "magnetic_order": "antiferromagnetic", "kind_of_order_is_decided_in_this_method": false, "net_moment_μB_per_formula_unit": 0.0, "formation_energy_with_spin_orbit_eV_per_atom": -1.018, "band_gap_with_spin_orbit_eV": 0.37, "dimensions_of_bonding": 3, "is_polar": false, "nearest_neighbours_Å": {"Sc–Te": 2.95, "Pu–Te": 3.1, "Tl–Te": 3.35}, "neighbours": {"Tl1": "6 Te (2 at 3.35 and 4 at 3.46 Å) [TlTe₆ octahedron, angles 77 to 103°]", "Tl2": "6 Te (2 at 3.37, 2 at 3.44 and 2 at 3.46 Å) [TlTe₆ octahedron, angles 76 to 106°]", "Sc": "6 Te (2 at 2.95, 2 at 2.96 and 2 at 2.97 Å) [ScTe₆ octahedron, angles 85 to 93°]", "Pu": "6 Te (2 at 3.10 and 4 at 3.12 Å) [PuTe₆ octahedron, angles 86 to 94°]", "Te1": "2 Sc at 2.95 Å, 1 Pu at 3.10 Å and 3 Tl (1 at 3.35 and 2 at 3.44 Å)", "Te2": "2 Sc at 2.96 and 2.97 Å, 1 Pu at 3.12 Å and 3 Tl (1 at 3.37 and 2 at 3.46 Å)"}, "lowest_mixture_of_other_formulas": [{"formula": "TlScTe2", "space_group": "R-3m", "share_of_atoms": 0.667, "formation_energy_eV_per_atom": -1.079, "structure_is_from": "the Materials Project"}, {"formula": "TlPuTe2", "space_group": "R-3m", "share_of_atoms": 0.333, "formation_energy_eV_per_atom": -1.043, "structure_is_from": "Alexandria"}], "energy_above_that_mixture_meV_per_atom": 4}, "structure": {"cell": {"a": 7.506, "b": 12.994, "c": 8.391, "beta": 107.35}, "sites": [["Tl", "2a", 0, 0, 0], ["Tl", "4g", 0, 0.34, 0], ["Sc", "4h", 0, 0.1678, 0.5], ["Pu", "2d", 0, 0.5, 0.5], ["Te", "4i", 0.2178, 0, 0.7053], ["Te", "8j", 0.2456, 0.3249, 0.7109]], "relaxed_in": "r²SCAN+rVV10", "before_relaxation": {"source": "a calculated one from the Alexandria database", "space_group": "C2/m", "cell": {"a": 7.545, "b": 13.053, "c": 8.477, "beta": 107.25}, "sites": [["Tl", "2a", 0, 0, 0], ["Tl", "4g", 0, 0.3385, 0], ["Sc", "4h", 0, 0.1676, 0.5], ["Pu", "2d", 0, 0.5, 0.5], ["Te", "4i", 0.219, 0, 0.704], ["Te", "8j", 0.2439, 0.3258, 0.708]]}}, "notes_on_the_results": {"notes": ["Through its 6 Te, each Tl shares edges with 6 Tl, 4 Sc and 2 Pu, and corners with 4 Sc and 2 Pu. Through its 6 Te, Sc shares edges with 6 Tl, 3 Sc and 3 Pu, and corners with 6 Tl. Through its 6 Te, Pu shares edges with 6 Tl and 6 Sc, and corners with 6 Tl.", "The formation energy is relative to hcp Tl, hcp Sc (ferromagnetic in r²SCAN+rVV10, unlike the real metal; the moments lower that metal by about 40 meV per Sc atom), distorted δ-Pu (not its usual form, antiferromagnetic in r²SCAN+rVV10, unlike the real metal) and trigonal Te.", "The magnetic order is undecided, since the states that were compared may fill their orbitals differently.", "In its magnetic order, a distortion strains the crystal by up to 0.3%, which is averaged out in the structure that is given.", "Spin–orbit coupling changes the gap by at most a third, and on average narrows the direct gaps by under a third of the least one, so the bands are taken not to be inverted by it. Its band edges weren't searched for again with spin–orbit coupling, so its gap with that may be too wide.", "In r²SCAN+rVV10, a gap as narrow as this crystal's is often half the real one, or less."]}, "run_times": {"relaxation_and_ground_state": ["The learned potential PET-OMat, first guess at the structure, which DFT may not use (12 atoms): 6 s on 4 vCPUs (AMD EPYC).", "r²SCAN+rVV10 single point (12 atoms, 3×3×3 k-mesh, spin-polarised): 3.0 min on 4 vCPUs (Intel Xeon).", "r²SCAN+rVV10 single point, 13 runs (spin-polarised): from 58 s (12 atoms, 120 k-points, light settings) to 4.0 min (24 atoms, 60 k-points, light settings) on 16 vCPUs (Intel Xeon), summing to 29 min.", "r²SCAN+rVV10 single point (24 atoms, 60 k-points, spin-polarised): 29 min on 32 vCPUs (Intel Xeon).", "r²SCAN+rVV10 relaxation, with its SCF unconverged (12 atoms, 48 k-points, spin-polarised): 3.8 min on 16 vCPUs (Intel Xeon).", "r²SCAN+rVV10 relaxation, 4 runs (spin-polarised): from 3.6 min (12 atoms, 240 k-points, 2 steps) to 46 min (24 atoms, 32 k-points, 8 steps) on 16 vCPUs (Intel Xeon), summing to 76 min.", "r²SCAN+rVV10 relaxation, 2 runs (24 atoms, spin-polarised): 20 min (60 k-points, 2 steps) and 44 min (32 k-points, 6 steps) on 32 vCPUs (Intel Xeon).", "r²SCAN+rVV10 single point with band energies, 4 runs (24 atoms, spin-polarised): from 5.4 min (60 k-points, bands at 38 k-points) to 10 min (60 k-points, bands at 116 k-points) on 16 vCPUs (Intel Xeon), summing to 28 min.", "r²SCAN+rVV10+SOC single point with band energies, with its SCF unconverged (24 atoms, 18 k-points, bands at 15 k-points): 33 min on 16 vCPUs (AMD EPYC).", "r²SCAN+rVV10+SOC single point with band energies (24 atoms, 18 k-points, bands at 15 k-points): 29 min on 32 vCPUs (Intel Xeon).", "Together these used 110 vCPU-hours."]}}